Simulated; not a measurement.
{"formula": "LiSr2Co2N3", "space_group": "C2/c", "property": "electric field gradients and quadrupole couplings", "method": {"name": "r²SCAN", "program": "dft", "known_error": "In our tests on 74 crystals, none a known magnet or with a U, 83 quadrupole couplings lay typically 10% from the measured ones, but small ones can be far off, and in four salts with nearly degenerate d orbitals Fe's Mössbauer splittings were mostly 1.6 to 3 times too large."}, "notes": ["The gradients are for atoms at rest. Vzz is the tensor's principal value of largest size. A coupling is the size of eQVzz/h, for the isotope's tabulated quadrupole moment Q (Stone, IAEA, INDC(NDS)-0833, 2021). A site's number counts its element's sites in the structure's order.", "The gradients are those of the magnetic state, whose order, uneven filling of the orbitals or slight distortion can give a site a gradient or an asymmetry that the structure's symmetry forbids. Where it makes a site's atoms differ, the largest is given. An NQR line leaves out the hyperfine field of that order, which would split it.", "The remaining notes are on the crystal's structure and ground state.", "r²SCAN can choose the wrong magnetic order, or give one to a crystal that really has none."], "caution": "Some of these results are doubtful; see the notes after them.", "structure": {"cell": {"a": 6.429, "b": 11.218, "c": 6.564, "beta": 93.79}, "sites": [["Li", "4e", 0, 0.1841, 0.25], ["Sr", "8f", 0.2471, 0.0673, 0.9025], ["Co", "8f", 0.1288, 0.2895, 0.6106], ["N", "4e", 0, 0.5931, 0.25], ["N", "8f", 0.1336, 0.1368, 0.5183]], "relaxed_in": "r²SCAN", "starting_structure": "a guess, made by putting other elements into another crystal's structure, and relaxing or resizing it with learned potentials"}, "values": {"sites": {"Li": {"Vzz_1e21_V_per_m2": -0.5, "asymmetry": 0.01, "isotope": "7Li", "quadrupole_coupling_size_MHz": 0.484, "highest_NQR_line_MHz": 0.242}, "Sr": {"Vzz_1e21_V_per_m2": -5.22, "asymmetry": 0.65, "isotope": "87Sr", "quadrupole_coupling_size_MHz": 38.5, "highest_NQR_line_MHz": 6.2}, "Co": {"Vzz_1e21_V_per_m2": -5.61, "asymmetry": 0.91, "Vzz_axis": "towards a neighbouring N", "isotope": "59Co", "quadrupole_coupling_size_MHz": 57.0, "highest_NQR_line_MHz": 11.1}, "N1": {"Vzz_1e21_V_per_m2": 0.92, "asymmetry": 0.39, "isotope": "14N", "quadrupole_coupling_size_MHz": 0.455, "highest_NQR_line_MHz": 0.386}, "N2": {"Vzz_1e21_V_per_m2": 2.49, "asymmetry": 0.3, "isotope": "14N", "quadrupole_coupling_size_MHz": 1.23, "highest_NQR_line_MHz": 1.02}}}, "ground_state": {"method": "r²SCAN", "program": "dft", "energy_above_hull_meV_per_atom": 0, "magnetic_order": "antiferromagnetic"}, "notes_on_the_results": {"notes": ["By Löwdin's projections, Co's d orbitals hold 7.57 electrons, and dxy + dx²−y² − (dxz + dyz)/2 − dz² is −0.18, with z along the axis of Vzz. These counts move charge from anions to cations, so they compare only between sites with like neighbours, and to about 0.03 electron. A positive imbalance makes Vzz more positive, but uneven p orbitals, which aren't counted, often outweigh it.", "Where the asymmetry is near 1, Vzz's sign and axis say little.", "The remaining notes are on the crystal's structure and ground state.", "Without a U, the gap in r²SCAN of a compound with moments on an open d shell can be several times too narrow."]}, "run_times": {"this_property": ["r²SCAN single point with electric field gradients (16 atoms, 180 k-points, spin-polarised): 38 s on 16 vCPUs (AMD EPYC).", "r²SCAN single point (16 atoms, 180 k-points, spin-polarised): 79 s on 16 vCPUs (Intel Xeon).", "Together these used 31 vCPU-minutes."]}}